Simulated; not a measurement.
{"formula": "MgPdSb", "space_group": "F-43m", "property": "surface energy and work function", "of": {"face": "(1 0 0)", "terminations": ["MgSb, with Pd at 1.57 Å beneath it as cut", "Pd, with MgSb at 1.57 Å beneath it as cut"]}, "method": {"name": "r²SCAN on a slab", "program": "dft", "known_error": "In our r²SCAN tests, work functions were 0.2 eV too low on average and up to 0.7 (37 faces of 16 crystals), and five elements' mean surface energies within 21% of measurement; compounds' are untested."}, "notes": ["The surface stress is rough: in our test on one face of a metal, it went from 0.8 to 1.9 N/m with the mesh and the thickness.", "The cut breaks 10.1 Mg–Pd (2.73 Å), 10.1 Mg–Sb (3.15 Å) and 10.1 Pd–Sb (2.73 Å) bonds per nm², for the two new faces together.", "The slab's two sides differ, so its energy and stress are their means, and any pair of numbers is in the order of the terminations.", "The slab is bare and stoichiometric. A learned potential (PET-OMat) chose its cut and starting positions, from which r²SCAN relaxed it, with its middle held. A reconstruction may have been missed, and no other thickness was tried.", "The values leave out spin–orbit coupling."], "values": {"mean_surface_energy_J_per_m2": 1.05, "work_function_eV": [4.15, 4.21], "mean_tensile_surface_stress_averaged_over_directions_N_per_m": 0.6, "outer_atoms_move_out_from_slab_middle_A": [{"Mg": -0.11, "Sb": 0.0}, {"Pd": -0.21}]}, "structure": {"cell": {"a": 6.295}, "sites": [["Mg", "4a", 0, 0, 0], ["Pd", "4c", 0.25, 0.25, 0.25], ["Sb", "4b", 0.5, 0.5, 0.5]], "relaxed_in": "r²SCAN", "starting_structure": "a calculated one from the Materials Project", "slab": {"atoms": 15, "thickness_A": 15.7, "surface_cell": {"a": 4.45, "b": 4.45, "gamma": 90.0}}}, "ground_state": {"method": "r²SCAN", "program": "dft", "energy_above_hull_meV_per_atom": 0, "magnetic_order": "none"}, "notes_on_the_results": {"notes": ["Another cut of this face gives 1.03 J/m²."]}, "run_times": {"this_property": ["The learned potential PET-OMat, first guess at the structure, which DFT may not use (3 atoms): 9 s on 4 vCPUs (AMD EPYC).", "The learned potential PET-OMat, screening and relaxations of candidate slabs, 3 runs (at most 112 atoms): from 26 s (1 face) to 72 s (7 faces) on 16 vCPUs (Intel Xeon), summing to 2.1 min.", "r²SCAN relaxation in a fixed cell, 4 runs (cell with vacuum): from 12 s (12 atoms, 81 k-points, 4 steps) to 55 s (30 atoms, 36 k-points, 4 steps) on 16 vCPUs (AMD EPYC), summing to 2.3 min.", "r²SCAN single point, 3 runs (cell with vacuum): from 25 s (15 atoms, 169 k-points) to 53 s (30 atoms, 81 k-points) on 16 vCPUs (AMD EPYC), summing to 2.1 min.", "r²SCAN single point, 5 runs: from 38 s (12 atoms, 169 k-points, cell with vacuum) to 90 s (3 atoms, 3,510 k-points) on 4 vCPUs (AMD EPYC), summing to 5.0 min.", "Together these used 2.1 vCPU-hours.", "These runs were for 4 cuts of its faces together."]}}